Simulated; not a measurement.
{"film": "Co", "face": "Co(0001)", "precursor": "Co(CH2CHCH2)(CO)3", "co_reactants": ["CH3CH2OH"], "about": "A calculated cycle of thermal atomic layer deposition (ALD), in growth on one face of the film itself, so it says nothing of nucleation on another material. Its values are calculated, and use a measurement only where they say so. The precursor and the process may never have been tried, and volatility wasn't calculated. * marks an adsorbed species, (g) a gas and (s) a solid. Formulas show which atoms are joined, and no multiple bonds.", "caveat": "In rev-vdW-DF2's tests of this slab with Cl, CO and an adatom, a finer k-mesh than the energies' moved an energy of adsorption by up to 0.02 eV (1.2%), a wider cell (where the site was the same) by 0.01 eV (0.7%), and more held layers by 0.02 eV (0.9%), where the percentages are of those energies' mean size. r²SCAN+rVV10 makes the clean slab a stronger magnet than rev-vdW-DF2 does (1.80 μB an atom against 1.67), and can stand apart on it: counted from CH₄ and H₂, it puts a C atom 0.67 eV higher, against at most 0.13 on the pure metals without spin.", "series": ["Thermal ALD on Co(0001) with CH3CH2OH, in which the metal's precursor changes", "Thermal ALD on Co(0001) from Co(CH2CHCH2)(CO)3, in which the co-reactant changes", "Thermal ALD from Co(CH2CHCH2)(CO)3 and CH3CH2OH, in which the film or its face changes"], "conditions": "Co(CH2CHCH2)(CO)3 at 10 Pa for 2 s, then CH3CH2OH at 100 Pa for 10 s, each followed by 5 s in vacuum.", "method": {"slab": "The slab was cut from the crystal at rev-vdW-DF2's lattice (a = 2.478, c = 4.003 Å), and is 6.0 Å thick, with its lowest 50% of atoms held. It's a magnet in rev-vdW-DF2, with up to 1.7 μB on an atom, and the learned potentials that proposed its structures take no spin.", "dft": "Plane-wave PAW DFT in our DFT code. Each adsorbed fragment and each step was calculated alone on a slab about 11 to 14 Å wide. Learned potentials proposed poses and paths, and rev-vdW-DF2 gave the structures and the adsorbates' harmonic vibrations. r²SCAN+rVV10, optB88-vdW and RPBE are single points on those. optB88-vdW is close kin to rev-vdW-DF2, so their agreement shows little. RPBE has no dispersion, and can leave a molecule unbound on those structures, which acts as a false barrier to its landing, so its kinetics means little for bulky precursors.", "network": "The steps were listed by rule: the loss of each ligand, the scissions of small fragments, chosen transfers of H and of ligands, and the ways to volatile products. A step outside that list may be faster. A metal complex or silane that any of our cycles doses is taken only in the pose in which it lands, even where a step makes it on the face. Some have a form that is lower by 0.2 to about 2 eV, so such a step can be far too slow. A larger ligand breaks down only by the one or two routes that a rough search with the learned potential PET-MAD found easiest, and takes H in one order. That choice matters: for one Ru precursor, adding other cycles' carbon fragments cut the growth 7 to 600 times, and the precursor's own deposition thousands of times.", "rates": "Harmonic transition-state theory, on the adsorbates' own modes less a saddle's lowest, with those under 50 cm⁻¹ raised to that, and ideal gases with their full entropy. There's no tunnelling, and equivalent paths count once. Diffusion and a molecule's landing in its adsorbed state are assumed to have no barrier. An atom joins or leaves a solid, with no barrier, as a bare adatom. On a flat face a lone one usually lies well above the solid, so the last ligand may leave more easily at a real step or island. A metal atom can also do so with one of the face's O, as at a kink, and in a further run with one halogen. Either can give etching, which may or may not be real. Where DFT's layers of a compound film's own elements, or of Al or Zn, gather into islands, atoms also pass straight between those and the solids, which can speed etching as well as growth, though a step's values are a lone adatom's. Other atoms first have to leave theirs.", "simulation": "Our own mean-field rate equations, with 15 sites a nm² and nothing fitted to measurements, ran from the clean face for up to 100 cycles. Residues can go on building up for thousands, so even a growth that isn't marked as still changing may later fall, or stop. By-products never return, one with a metal, Si or B but no C or H leaves no faster than its vapour pressure in that functional allows (where it isn't also a reactant, and the calculated solids and 100 Pa of O2 can make it up; RPBE's is often many powers of ten above the others', and can give false etching), and the face keeps its structure. In a cycle, residues stay on top and block the face, and a solid that their chemical potentials favour is only noted. The precursor was also run by itself, on the steps that all its cycles on this face share, and once more with its metal's carbides, nitrides, oxides and phosphides free to grow and one atomic layer of the film within reach. Any carbon of its own can also become graphite, with no barrier, in a third such run, and in no other. In those three its own O, and its N except on a nitride, are crowded as its other fragments are. No other solid has a surface of its own, so the model can miss the growth of an oxide that ends a real window. The cycles ended sooner only where they repeated exactly, or were very slow to integrate. Any others are marked as still changing if their deposit varied by over 5% plus 0.005 atoms a nm² in the last 30, unless they swing. A swing's mean can depend on the time steps. Bare foreign adatoms that are under 1e-20 a site name no solid, unless the face also holds islands of them, or bare carbon chains.", "crowding": "A fragment's binding weakens as in DFT's layers of it, or of one with the same two or more atoms other than H, and steeply beyond the densest, which a small cell can make too sharp for a large ligand. Any other, and NH3, is raised by the layer's spreading pressure times its van der Waals footprint, and if it's volatile by at most its binding. Any attraction in DFT's layers is left out, unless single atoms gather into islands. A gas with a calculated vapour pressure counts as volatile above 1e-4 Pa, a sharp switch that can itself start or stop the growth. Only this cycle's own layers lend their curves, so another cycle on this face may crowd the same fragment differently. A molecule that may lie on top of the layer takes almost no room, so one that evaporates slowly can pile up past a layer. A metal complex's saddle is raised as its reactants are, and any other by the mean of its two sides. There are no hydrogen bonds between unlike species, so NH3 and H2O are hindered too much. In 5678 of our rev-vdW-DF2 calculations of a fragment or a saddle in a layer of another, made after this rule was chosen, the mean rise was 0.52 eV, and 0.80 eV by this rule, whose mean error was 0.50 eV (77% of the rises' mean size). 40% of those layers were of O, CO, Cl or F, and 75% on pure metals. A full layer can jam, since a step's products need their whole size in it, which can give a false lack of growth. Growth can be very sensitive to those sizes: making one residue 7% smaller cut one cycle's a hundredfold, and giving fragments that differ only in H their own sizes, in place of one, moved some onsets by over 200 K, in several functionals alike. The model also assumes that H crowds only H, that bare metal atoms crowd only each other, that a co-reactant's own O, N, halogen, Si, B, Al or Zn species crowd only each other (but for O beside a halide or oxide precursor), and that all the rest crowd each other. In DFT's layers those groups do crowd each other. The assumption stands in for a real layer's defects and for reactions on top of it, so the groups' amounts can add up to more than a real face holds. One further run has a single group. Where a layer was calculated in two cells, and its lone fragment binds more strongly in the wider one than in the narrower, that gain is left out, as is any smaller repulsion."}, "checks_against_measurements": ["This model missed our pass mark against published processes (70% of each outcome right, and temperatures within 50 K, better than guessing their median and 75% in order). So did an earlier version, whose cases guided its changes. It ran at its own doses, on flat faces, and is fitted to no case, but wasn't built blind to any. Growth counted, self-limited or not, at any temperature that the paper tried, unless one foreign solid stayed favoured. The figures are rev-vdW-DF2's. Its new cases are too few for a pass. Of 6 processes that grew the metal, it grew it in 3, but all of those are just old cases with one more dose. In 6 that grew an oxide or a nitride, it grew no metal, but nothing else either. For 7 precursors, its temperatures of decomposition were a mean 219 K from the published ones (42% of the absolute temperature; +162 K with its sign), or 120 K (23%; +40 K) if their carbon can become graphite, against 85 K for guessing their median. Many of the published ones are only upper bounds, and one is disputed. On the old cases, which are no test of the changes, it grew the metal in 19 of the 24 that did (RPBE in 4, and rev-vdW-DF2 in 2 if every adsorbate crowds every other), and wrongly in 3 of the 11 that didn't. It was off by 78 K (16%; +58 K) in 18 lowest reported temperatures of growth, against 47 K for guessing, and by 267 K (50%; +255 K) in 8 of decomposition, or 126 K (24%; +37 K) with graphite, against 86 K. Temperatures outside 50 to 650 °C count as those ends, and without graphite 9 of the 15 precursors didn't decompose below 650 °C. Most of the processes that grew the metal burn the ligands of Ru, Rh or Ir, and none confirms the model's growth from a chloride, or of a silicide or an aluminide.", "The model also missed our pass mark on published processes for Co, Cu, Ni, Pt, W and four nitrides, with no silicide or aluminide among them. They were listed beforehand, but the model was then changed after runs on closely related cycles, and a few weren't calculated. In rev-vdW-DF2 it grew the metal in 13 of 15 that did (7 if every adsorbate crowds every other, and 4 in RPBE), though two of those were only a Cu precursor's own decomposition. The count stayed at 13 until more of nitrogen's steps were added, which made it 14, but that came after these results had been seen, so the gain is no test. It grew the metal in just 2 of 12 more that had been set aside as poorer tests. It grew a conducting nitride in 2 of 10 that did, and only from 450 °C. Of 28 that gave an oxide, another nitride or nothing, it wrongly grew the conductor in 11 (4 with that crowding), and nothing in 14. With O₂ or O₃ as the only co-reactant, all 12 processes of Co, Cu, Ni and W really gave oxides, but it gave the metal in 7. It was off by a mean 122 K (23% of the absolute temperature; +89 K with its sign) in 11 lowest reported temperatures of growth, most of all on the nitrides, against 79 K for guessing their median. In 11 temperatures of decomposition, many only bounds and none on Cu or Ni, it was off by 264 K (51%; +264 K), or 135 K (26%; +84 K) with graphite, against 66 K. Those figures count as 650 °C the 2 that didn't grow below that, and the 7 that didn't decompose (1 with graphite).", "Against the tabulated enthalpies of 26 whole reactions of 12 precursors (halides, carbonyls and RuO₄), for each molecule of precursor, the mean absolute error was 1.57 eV (47% of the mean size) in rev-vdW-DF2, 1.59 (47%) in r²SCAN+rVV10, 1.94 (57%) in optB88-vdW and 1.76 (52%) in RPBE. Every one was too far uphill in every method, so the methods' spread doesn't show this error. VASP repeated three of them in all but RPBE, and was a further 0.05 to 0.36 eV uphill (2% to 13% of the error). In rev-vdW-DF2, 93 differences between them of over 0.3 eV (5.1 on average) were 15% off, and 95% had the right sign. So rev-vdW-DF2 missed our pass mark (0.5 eV and 15%). For 3 that burn two precursors' ligands, the mean absolute error was 5.53 eV (8.9% of the mean size) in rev-vdW-DF2, 4.46 (7.1%) in r²SCAN+rVV10, 5.67 (9.1%) in optB88-vdW and 4.88 (7.8%) in RPBE. So rev-vdW-DF2 missed our pass mark (the same).", "Against 15 barriers of small molecules on Ru, Rh, Ir and NiAl, derived from measurements (three are those of functionals that match molecular beams, one of them RPBE), the mean absolute error was 0.41 eV (46% of the mean size) in rev-vdW-DF2, 0.50 (55%) in r²SCAN+rVV10, 0.35 (39%) in optB88-vdW and 0.16 (18%) in RPBE. On average rev-vdW-DF2 put the 7 from the gas 0.56 eV (77%) too low, the 5 splittings on the surface 0.29 eV (31%) too low and the 3 recombinations 0.28 eV (22%) too high. In rev-vdW-DF2, 29 differences between them of over 0.2 eV (0.87 on average) were 58% off, and 86% had the right sign. So rev-vdW-DF2 missed our pass mark (0.2 eV and 25%, with differences under 50% off and 85% right in sign). RPBE met it. Trends between faces are barely tested. No measured case had a halogen, a precursor or a large ligand, or was on Mo or a silicide.", "Against 9 binding energies of H, O and small molecules on Ru, Rh and Ir, derived from measurements, the mean absolute error was 0.33 eV (29% of the mean size) in rev-vdW-DF2, 0.49 (43%) in r²SCAN+rVV10, 0.33 (29%) in optB88-vdW and 0.29 (25%) in RPBE. In rev-vdW-DF2, all of them were too strong. RPBE's error is mostly that of NH₃ and two alkanes, which it binds too weakly or not at all. In rev-vdW-DF2, 7 differences between them of over 0.2 eV (0.61 on average) were 25% off, and 100% had the right sign. So rev-vdW-DF2 missed our pass mark (0.2 eV and 25%, with differences under 50% off and 85% right in sign). Trends between faces are barely tested. No measured case had a halogen, a precursor or a large ligand, or was on Mo or a compound."], "this_network": {"fragments": 63, "steps": {"with a saddle": 93, "with no saddle on their lowest proposed path": 3, "with an estimated top": 1}, "layers": 11}, "how_steps_are_given": "Each functional's list is the reaction energy and the barrier (electronic, in eV), and log10 of the rate constant per second at 200, 300 and 400 °C. All are for the bare face, and count from reactants that lie apart, so crowding changes them. A rate is the constant times each reactant's coverage, and a landing's is for one site at its dose's pressure. The bonds and the prefactor are rev-vdW-DF2's, and the prefactor goes with the electronic barrier at 300 °C. The lists of fastest steps rank only scissions, chosen transfers and desorption, and not additions or most other reverse steps, which may be faster.", "cycle": {"simulation": "rev-vdW-DF2's at 400 °C", "outcome": "no growth of Co, with solid C favoured", "route": "A closed route for one unit of film, which doesn't run at any useful rate. It's pieced together from the commonest steps in any of that simulation's cycles, with a preference for taking up a co-reactant and for ordinary by-products.", "net": {"reaction": "Co(CH2CHCH2)(CO)3(g) + 1/2 CH3CH2OH(g) → Co(s) + 3/2 CH2CCH2(g) + 1/2 CH3CHO(g) + 3/2 CO2(g)", "electronic energy, and free energy at 200, 300 and 400 °C with each gas at 1 bar, in eV": {"rev-vdW-DF2": [1.43, -0.02, -0.29, -0.55], "r²SCAN+rVV10": [1.38, -0.07, -0.34, -0.6], "optB88-vdW": [1.46, 0.01, -0.26, -0.52], "RPBE": [1.06, -0.39, -0.66, -0.92]}, "agreement": "The functionals agree on the sign at 300 °C, where they differ by up to 0.40 eV, or 103% of its mean size.", "by_other_methods": {"about": "Enthalpy at 298 K, partly from measurement. The gases and the solid's free atoms are in each method, in Gaussians, with rev-vdW-DF2's vibrations. The atoms condense by their elements' measured enthalpies of sublimation (CRC Handbook, 2000), and a compound forms from its elements in rev-vdW-DF2. It has no spin–orbit coupling, whose lowering of a heavy atom would put deposition further downhill. No rate or simulation uses it. Against the tabulated enthalpies of 12 reductions of gaseous halides and oxides by H₂, the mean absolute error was 0.46 eV (20% of the mean size) in ωB97M-V, 0.55 (23%) in ωB97M(2) and 0.35 (15%) in CCSD(T). So ωB97M-V missed our pass mark (0.5 eV and 15%). On the 26 reactions by which the slabs' methods were checked, the mean absolute error was 0.72 eV (21% of the mean size) in ωB97M-V, 0.85 (25%) in ωB97M(2) and 0.32 (9.4%) in CCSD(T). On the 3 that burn ligands, the mean absolute error was 1.68 eV (2.7% of the mean size) in ωB97M-V, 1.68 (2.7%) in ωB97M(2) and 0.32 (2.1%) in CCSD(T) (on the 1 that gave a value). No scored case had Rh or Ir. The double hybrid ωB97M(2) can break down on Ni and Co complexes: it gives 4.0 eV for Ni(CO)4 → Ni + 4 CO, over twice CCSD(T)'s 1.9. No scored case had Co.", "enthalpy_at_25_°C_eV": {"ωB97M-V": -0.06, "ωB97M(2)": 3.81}}}, "doses": [{"dose": "Co(CH2CHCH2)(CO)3", "sum": "Co(CH2CHCH2)(CO)3(g) + H* → Co(s) + 3/2 CH2CCH2(g) + 3/2 CO2(g)", "steps": [{"step": "Co(CH2CHCH2)(CO)3(g) → Co(CH2CHCH2)(CO)3*", "rev-vdW-DF2": [-2.64, 0.0, 3.8, 3.7, 3.7], "r²SCAN+rVV10": [-2.75, 0.0, 3.8, 3.7, 3.7], "optB88-vdW": [-2.46, 0.0, 3.8, 3.7, 3.7], "RPBE": [-0.22, 0.0, 0.7, 0.2, -0.1]}, {"step": "Co(CH2CHCH2)(CO)3* → Co(CH2CCH2)(CO)3* + H*, with no saddle by assumption", "note": "Many starts of Co(CH2CHCH2)(CO)3* fell apart as they relaxed on the learned potential PET-MAD, so the simulation lets it split and rejoin with no saddle, beside any path that has one. DFT didn't test that.", "reaction_energy_eV": {"rev-vdW-DF2": -0.31, "r²SCAN+rVV10": -0.22, "optB88-vdW": -0.15, "RPBE": 0.38}}, {"step": "Co(CH2CCH2)(CO)3* → Co(CH2CCH2)(CO)2* + CO*", "rev-vdW-DF2": [0.15, 11.8, 12.1, 12.2], "r²SCAN+rVV10": [0.06, 0.27, 10.5, 11.0, 11.3], "optB88-vdW": [-0.14, 0.14, 11.9, 12.1, 12.3], "RPBE": [-0.45, 0.03, 13.0, 13.0, 13.1], "bonds_at_the_saddle": "Co–O 2.70 Å", "log10_prefactor": 13.3}, {"step": "Co(CH2CCH2)(CO)2* → Co(CH2CCH2)(CO)* + CO*", "rev-vdW-DF2": [-0.26, 0.07, 12.2, 12.4, 12.5], "r²SCAN+rVV10": [-0.28, 0.06, 12.4, 12.5, 12.6], "optB88-vdW": [-0.28, 0.02, 12.8, 12.8, 12.9], "RPBE": [-0.43, 0.0, 13.0, 13.1, 13.1], "bonds_at_the_saddle": "Co–O 2.44 Å", "log10_prefactor": 13.0}, {"step": "Co(CH2CCH2)(CO)* → Co(CH2CCH2)* + CO*", "rev-vdW-DF2": [0.33, 0.49, 8.0, 9.0, 9.6], "r²SCAN+rVV10": [0.0, 0.41, 8.9, 9.7, 10.2], "optB88-vdW": [0.33, 0.44, 8.6, 9.4, 10.0], "RPBE": [0.21, 0.33, 9.7, 10.3, 10.8], "bonds_at_the_saddle": "Co–C 2.96 Å", "log10_prefactor": 13.3}, {"step": "Co(CH2CCH2)* → Co* + CH2CCH2*", "rev-vdW-DF2": [0.24, 0.43, 8.1, 9.0, 9.6], "r²SCAN+rVV10": [0.58, 0.69, 5.4, 6.7, 7.7], "optB88-vdW": [0.18, 0.37, 8.8, 9.5, 10.0], "RPBE": [0.12, 0.34, 9.2, 9.8, 10.3], "bonds_at_the_saddle": "Co–C 2.80 Å", "log10_prefactor": 12.8}, {"step": "CO* → C* + O*", "times": "3/2", "rev-vdW-DF2": [0.54, 2.28, -11.9, -7.7, -4.8], "r²SCAN+rVV10": [0.79, 2.39, -13.0, -8.7, -5.6], "optB88-vdW": [0.55, 2.31, -12.1, -7.9, -5.0], "RPBE": [0.97, 2.62, -15.5, -10.7, -7.3], "bonds_at_the_saddle": "C–O 1.80 Å", "log10_prefactor": 12.4}, {"step": "CO* + O* → CO2*", "times": "3/2", "rev-vdW-DF2": [1.2, 1.43, -2.2, 0.5, 2.4], "r²SCAN+rVV10": [1.07, 1.16, 0.7, 2.8, 4.4], "optB88-vdW": [1.15, 1.41, -2.0, 0.6, 2.5], "RPBE": [0.49, 1.3, -0.8, 1.6, 3.3], "bonds_at_the_saddle": "O–C 1.59 Å", "log10_prefactor": 13.0}, {"step": "CO2* → CO2(g)", "times": "3/2", "rev-vdW-DF2": [12.5, 12.6, 12.7], "r²SCAN+rVV10": [0.23, 0.23, 11.7, 12.0, 12.1], "optB88-vdW": [0.21, 0.21, 11.9, 12.1, 12.3], "RPBE": [-0.07, 0.0, 13.0, 13.1, 13.1], "log10_prefactor": 14.0}, {"step": "C* + H* → CH*", "times": "1/2", "rev-vdW-DF2": [-0.28, 0.75, 5.6, 7.0, 8.0], "r²SCAN+rVV10": [-0.4, 0.82, 4.9, 6.4, 7.5], "optB88-vdW": [-0.33, 0.76, 5.5, 7.0, 8.0], "RPBE": [-0.44, 0.75, 5.6, 7.0, 8.0], "bonds_at_the_saddle": "C–H 1.66 Å", "log10_prefactor": 13.7}, {"step": "2 C* → C2*", "times": "1/2", "rev-vdW-DF2": [-0.29, 1.16, 1.1, 3.2, 4.8], "r²SCAN+rVV10": [-1.29, 0.87, 4.3, 5.9, 7.0], "optB88-vdW": [-0.31, 1.18, 0.9, 3.1, 4.6], "RPBE": [-0.58, 1.06, 2.2, 4.2, 5.5], "bonds_at_the_saddle": "C–C 1.90 Å", "log10_prefactor": 13.5}, {"step": "C2* + H* → CHC*", "times": "1/2", "rev-vdW-DF2": [-0.48, 0.74, 5.9, 7.3, 8.3], "r²SCAN+rVV10": [-0.34, 0.94, 3.8, 5.6, 6.8], "optB88-vdW": [-0.49, 0.76, 5.7, 7.1, 8.1], "RPBE": [-0.53, 0.78, 5.5, 7.0, 8.0], "bonds_at_the_saddle": "C–H 1.69 Å", "log10_prefactor": 13.9}, {"step": "CHC* + H* → CH2C*", "times": "1/2", "rev-vdW-DF2": [0.21, 0.86, 4.0, 5.7, 6.8], "r²SCAN+rVV10": [0.42, 0.95, 3.1, 4.8, 6.1], "optB88-vdW": [0.1, 0.89, 3.8, 5.5, 6.6], "RPBE": [0.03, 0.87, 3.9, 5.6, 6.7], "bonds_at_the_saddle": "C–H 1.37 Å", "log10_prefactor": 13.2}, {"step": "CH2C* + CH* → CH2CCH*", "times": "1/2", "rev-vdW-DF2": [-0.31, 0.73, 5.1, 6.5, 7.5], "r²SCAN+rVV10": [-0.77, 0.57, 6.8, 7.9, 8.6], "optB88-vdW": [-0.26, 0.77, 4.7, 6.1, 7.2], "RPBE": [-0.36, 0.73, 5.2, 6.5, 7.5], "bonds_at_the_saddle": "C–C 1.85 Å", "log10_prefactor": 12.9}, {"step": "CH2CCH* + H* → CH2CCH2*", "times": "1/2", "rev-vdW-DF2": [0.73, 0.97, 2.3, 4.2, 5.5], "r²SCAN+rVV10": [0.8, 0.99, 2.1, 4.0, 5.3], "optB88-vdW": [0.64, 0.97, 2.3, 4.2, 5.5], "RPBE": [0.64, 0.93, 2.7, 4.5, 5.8], "bonds_at_the_saddle": "C–H 1.21 Å", "log10_prefactor": 12.7}, {"step": "CH2CCH2* → CH2CCH2(g)", "times": "3/2", "rev-vdW-DF2": [1.8, 1.8, -1.7, 1.6, 3.9], "r²SCAN+rVV10": [1.82, 1.82, -1.9, 1.4, 3.8], "optB88-vdW": [1.66, 1.66, -0.2, 2.8, 4.9], "RPBE": [0.64, 0.64, 10.8, 11.9, 12.6], "log10_prefactor": 17.5}, {"step": "Co* → Co(s)", "reaction_energy_eV": {"rev-vdW-DF2": -1.03, "r²SCAN+rVV10": -0.95, "optB88-vdW": -0.98, "RPBE": -0.94}}]}, {"dose": "CH3CH2OH", "sum": "1/2 CH3CH2OH(g) → 1/2 CH3CHO(g) + H*", "steps": [{"step": "CH3CH2OH(g) → CH3CH2OH*", "times": "1/2", "rev-vdW-DF2": [-0.64, 0.0, 5.1, 5.0, 5.0], "r²SCAN+rVV10": [-0.78, 0.0, 5.1, 5.0, 5.0], "optB88-vdW": [-0.7, 0.0, 5.1, 5.0, 5.0], "RPBE": [0.07, 0.07, 0.5, 0.9, 1.2]}, {"step": "CH3CH2OH* → CH3CH2O* + H*", "times": "1/2", "rev-vdW-DF2": [-0.85, 0.73, 6.7, 7.8, 8.6], "r²SCAN+rVV10": [-1.09, 0.58, 8.4, 9.2, 9.7], "optB88-vdW": [-0.82, 0.79, 6.2, 7.3, 8.1], "RPBE": [-0.57, 0.88, 5.1, 6.5, 7.4], "bonds_at_the_saddle": "O–H 1.24 Å", "log10_prefactor": 14.2}, {"step": "CH3CH2O* → CH3CHO* + H*", "times": "1/2", "rev-vdW-DF2": [0.31, 0.85, 5.4, 6.7, 7.6], "r²SCAN+rVV10": [0.35, 0.84, 5.4, 6.8, 7.7], "optB88-vdW": [0.4, 0.95, 4.3, 5.8, 6.9], "RPBE": [0.53, 1.04, 3.4, 5.0, 6.2], "bonds_at_the_saddle": "C–H 1.55 Å", "log10_prefactor": 14.2}, {"step": "CH3CHO* → CH3CHO(g)", "times": "1/2", "rev-vdW-DF2": [0.97, 0.97, 8.0, 9.7, 10.8], "r²SCAN+rVV10": [1.27, 1.27, 4.8, 7.0, 8.5], "optB88-vdW": [0.97, 0.97, 8.0, 9.6, 10.8], "RPBE": [-0.06, 0.0, 13.0, 13.1, 13.1], "log10_prefactor": 18.2}]}]}, "competing_reactions": {"fastest_steps_of_each_reactant_and_ligand": {"Co(CH2CHCH2)(CO)3*": [{"step": "Co(CH2CHCH2)(CO)3* → Co(CH2CCH2)(CO)3* + H*, with no saddle by assumption", "values": "as above"}, {"step": "Co(CH2CHCH2)(CO)3* → Co(CO)3* + CH2CHCH2*", "rev-vdW-DF2": [-0.56, 0.27, 10.9, 11.4, 11.7], "r²SCAN+rVV10": [-0.93, 0.14, 12.3, 12.5, 12.6], "optB88-vdW": [-0.45, 0.27, 11.0, 11.4, 11.7], "RPBE": [-0.43, 0.2, 11.7, 12.0, 12.2], "bonds_at_the_saddle": "Co–C 2.49 Å", "log10_prefactor": 13.7}, {"step": "Co(CH2CHCH2)(CO)3* → Co(CH2CHCH2)(CO)2* + CO*", "rev-vdW-DF2": [-0.52, 10.9, 11.2, 11.4], "r²SCAN+rVV10": [-0.36, 0.26, 9.8, 10.3, 10.6], "optB88-vdW": [-0.48, 11.1, 11.4, 11.6], "RPBE": [-0.55, 11.1, 11.3, 11.5], "bonds_at_the_saddle": "Co–O 2.21 Å", "log10_prefactor": 12.5}, {"step": "Co(CH2CHCH2)(CO)3* → Co(CH2CHCH2)(CO)3(g)", "rev-vdW-DF2": [2.64, 2.64, -9.7, -4.7, -1.2], "r²SCAN+rVV10": [2.75, 2.75, -10.8, -5.7, -2.0], "optB88-vdW": [2.46, 2.46, -7.7, -3.1, 0.1], "RPBE": [0.22, 0.22, 13.0, 13.1, 13.1], "log10_prefactor": 18.5}], "CH3CH2OH*": [{"step": "CH3CH2OH* → CH3CH2OH(g)", "rev-vdW-DF2": [0.64, 0.64, 10.0, 11.0, 11.7], "r²SCAN+rVV10": [0.78, 0.78, 8.5, 9.8, 10.6], "optB88-vdW": [0.7, 0.7, 9.4, 10.5, 11.2], "RPBE": [-0.07, 0.0, 13.0, 13.1, 13.1], "log10_prefactor": 16.7}, {"step": "CH3CH2OH* → CH3CH2O* + H*", "values": "as above"}, {"step": "CH3CH2OH* → CH3CHOH* + H*", "rev-vdW-DF2": [0.1, 0.83, 4.8, 6.1, 7.0], "r²SCAN+rVV10": [0.05, 0.9, 4.0, 5.4, 6.4], "optB88-vdW": [0.23, 0.94, 3.7, 5.1, 6.2], "RPBE": [0.51, 1.11, 1.9, 3.6, 4.9], "bonds_at_the_saddle": "C–H 1.55 Å", "log10_prefactor": 13.4}], "CH2CHCH2*": [{"step": "CH2CHCH2* → CH2CHCH* + H*", "rev-vdW-DF2": [0.0, 0.5, 9.0, 9.7, 10.2], "r²SCAN+rVV10": [0.09, 0.7, 6.8, 7.9, 8.7], "optB88-vdW": [0.04, 0.55, 8.4, 9.2, 9.8], "RPBE": [0.08, 0.61, 7.8, 8.7, 9.4], "bonds_at_the_saddle": "C–H 1.69 Å", "log10_prefactor": 14.1}], "CO*": [{"step": "CO* → CO(g)", "rev-vdW-DF2": [1.79, 1.79, -2.8, 0.4, 2.6], "r²SCAN+rVV10": [1.69, 1.69, -1.8, 1.2, 3.3], "optB88-vdW": [1.71, 1.71, -2.0, 1.0, 3.2], "RPBE": [1.22, 1.22, 3.2, 5.3, 6.8], "log10_prefactor": 16.1}, {"step": "CO* → C* + O*", "values": "as above"}]}, "the_precursor_alone": {"about": "One dose and purge of the precursor on the clean face at 400 °C, in rev-vdW-DF2's simulation.", "gases_given_off_less_taken_up_per_nm2": {"CO(g)": 33, "H2(g)": 15, "Co(CH2CHCH2)(CO)3(g)": -11, "CH2CCH2(g)": 6.3, "C2H2(g)": 0.0054}, "left_on_each_nm2": {"C*": 14}, "one_of_its_routes": "Co(CH2CHCH2)(CO)3(g) → Co(s) + CH2CCH2(g) + 3 CO(g) + 1/2 H2(g)", "steps": [{"step": "Co(CH2CHCH2)(CO)3(g) → Co(CH2CHCH2)(CO)3*", "values": "as above"}, {"step": "Co(CH2CHCH2)(CO)3* → Co(CH2CCH2)(CO)3* + H*, with no saddle by assumption", "values": "as above"}, {"step": "Co(CH2CCH2)(CO)3* → Co(CH2CCH2)(CO)2* + CO*", "values": "as above"}, {"step": "Co(CH2CCH2)(CO)2* → Co(CH2CCH2)(CO)* + CO*", "values": "as above"}, {"step": "Co(CH2CCH2)(CO)* → Co(CH2CCH2)* + CO*", "values": "as above"}, {"step": "Co(CH2CCH2)* → Co* + CH2CCH2*", "values": "as above"}, {"step": "CH2CCH2* → CH2CCH2(g)", "values": "as above"}, {"step": "CO* → CO(g)", "times": "3", "values": "as above"}, {"step": "2 H* → H2*, with no saddle by assumption", "times": "1/2", "note": "Many starts of H2* fell apart as they relaxed on the learned potential PET-MAD, so the simulation lets it split and rejoin with no saddle, beside any path that has one. DFT didn't test that.", "reaction_energy_eV": {"rev-vdW-DF2": 0.81, "r²SCAN+rVV10": 0.94, "optB88-vdW": 0.78, "RPBE": 0.78}}, {"step": "H2* → H2(g)", "times": "1/2", "rev-vdW-DF2": [0.29, 0.29, 11.6, 12.0, 12.3], "r²SCAN+rVV10": [0.34, 0.34, 11.0, 11.6, 11.9], "optB88-vdW": [0.22, 0.22, 12.4, 12.7, 12.9], "RPBE": [0.02, 0.02, 13.0, 13.1, 13.1], "log10_prefactor": 14.6}, {"step": "Co* → Co(s)", "values": "as above"}]}, "by_thermodynamics": {"about": "Each reactant's most favourable overall reaction by itself or with the film, whatever its rate, among the calculated solids and this network's gases, by rev-vdW-DF2's free energy at 300 °C.", "Co(CH2CHCH2)(CO)3": {"reaction": "Co(CH2CHCH2)(CO)3(g) → Co(s) + 13/4 C(s) + 3/2 CO2(g) + 5/4 CH4(g)", "electronic energy, and free energy at 200, 300 and 400 °C with each gas at 1 bar, in eV": {"rev-vdW-DF2": [-2.87, -3.62, -3.77, -3.91], "r²SCAN+rVV10": [-3.17, -3.92, -4.06, -4.2], "optB88-vdW": [-2.8, -3.55, -3.69, -3.83], "RPBE": [-2.43, -3.18, -3.33, -3.47]}, "agreement": "The functionals agree on the sign at 300 °C, where they differ by up to 0.73 eV, or 20% of its mean size."}, "CH3CH2OH": {"reaction": "CH3CH2OH(g) → 1/2 CO2(g) + 3/2 CH4(g)", "electronic energy, and free energy at 200, 300 and 400 °C with each gas at 1 bar, in eV": {"rev-vdW-DF2": [-0.68, -1.36, -1.48, -1.6], "r²SCAN+rVV10": [-0.68, -1.36, -1.48, -1.6], "optB88-vdW": [-0.71, -1.4, -1.52, -1.63], "RPBE": [-0.92, -1.61, -1.72, -1.84]}, "agreement": "The functionals agree on the sign at 300 °C, where they differ by up to 0.24 eV, or 15% of its mean size."}}, "decomposition_in_the_gas": {"method": "Single points in Gaussian bases in our DFT code, on PBE0-D3(BJ) structures, for the single steps that a search with the learned potential OrbMol-v2 found likeliest. Saddles have transition-state theory's rates, and bonds that break without one a ceiling, from rejoining at every collision. The rates are for 10 Pa of the vapour in 100 Pa of N2, and are forward ones alone, so less is lost where the products rejoin. Surfaces, chains and routes of several steps aren't counted, and can be far faster. Against 5 measured rates of silanes' and aluminium alkyls' eliminations at high pressure, the rates were off by a mean factor of 18.1 in ωB97M-V, 19.8 in PBE0-D3(BJ) and 86.0 in r²SCAN-D4. As free-energy barriers, in ωB97M-V, 8 differences between them of over 0.2 eV (0.68 on average) were 29% off, and 100% had the right sign. So ωB97M-V missed our pass mark (tenfold, with differences under 50% off and 85% right in sign). No transition metal's rate was checked, nor the slowing at low pressure. These rates aren't in the simulation.", "Co(CH2CHCH2)(CO)3": {"fastest_at_400_°C": "Co(CH2CHCH2)(CO)3 → Co(CH2CHCH2)(CO)2 + CO", "log10 of a ceiling on the calculated channels' forward rate per second at 200, 300 and 400 °C": {"ωB97M-V": [5.6, 6.3, 6.6], "PBE0-D3(BJ)": [4.8, 5.8, 6.3], "r²SCAN-D4": [3.1, 4.9, 5.8], "ωB97M(2)": [0.8, 3.6, 5.1], "CCSD(T)": [4.6, 5.7, 6.3]}}, "CH3CH2OH": {"fastest_at_400_°C": "CH3CH2OH → C2H4 + H2O", "log10 of the calculated channels' forward rate per second at 200, 300 and 400 °C": {"ωB97M-V": [-16.4, -11.2, -7.5], "PBE0-D3(BJ)": [-16.1, -10.9, -7.2], "r²SCAN-D4": [-14.7, -9.7, -6.2], "ωB97M(2)": [-16.9, -11.6, -7.8], "CCSD(T)": [-17.1, -11.8, -7.9]}}}}, "simulated_growth": {"about": "Simulated every 25 °C. Growth is the metal's atoms a nm² in the last cycle, and counts from 0.15. It's unlimited, as in chemical vapour deposition, if it's over 30 or if a dose of the precursor by itself still deposits over a quarter as much after 200 to 1,900 s of it, on the shared steps, which lack any traps or routes that this cycle's add. That deposit may then still be changing, by tenfold or more. What one reactant deposits otherwise is named at about that share, and etching is a net loss of the metal. Such rates assume an endless supply of gas. Self-limited growth needn't be saturated, since the cycle may clear the residues that stop a reactant by itself. A window is where growth is self-limited, the metal's share of the deposit is within 9 at.% of the film's, the precursor doesn't go on depositing with its residues, and no foreign solid is named. One is named only if it's favoured at the end of every dose (in unlimited growth, of the precursor's), among the elements and the incomplete set of compounds, nearly all binary, that were calculated. The face also has to hold over one atom a nm² of each of its foreign elements, even if only in whole ligands, so a solid may be favoured within a window too. Of several, the one that gains most for each of its atoms is named, though another may be more stable. All four functionals put every checked deposition from a halide, a carbonyl or RuO4 too far uphill, by about half of its enthalpy's mean size, so a lack of growth, or etching, may be false even where they agree.", "doubt": "With no Hubbard U, rev-vdW-DF2 forms CoO from its elements with a static energy of -1.58 eV, 32% less in size than r²SCAN+rVV10's -2.33, so it may miss an oxide. The precursor's carbon has no sink in the model's main runs, so any that stays shuts the face, and limits the growth by assumption. A lack of deposition by the precursor alone, or a window's upper end, is therefore no sign that it's stable. In the other limit, if its carbon can also become graphite with no barrier, which may be too easy, the precursor alone first goes on depositing at 100 °C in rev-vdW-DF2. Only bare C atoms and chains become graphite, so any other fragments can jam the face, and delay that by over 100 K. Near or below the simulated amounts of C*, DFT's layers rebuild the face or react, so their saturation is unsure, and a real face may go on reacting.", "rev-vdW-DF2": {"outcomes": {"50 to 650 °C": "no growth of Co, with solid C favoured"}, "°C": [100, 150, 200, 250, 300, 350, 400], "Co in a cycle": [0, 0, 0, 0, 0, 0, 0], "Co from the precursor alone, with no sink for its carbon": [0, 0, 0, 0, 0, 0, 0], "Co from the precursor alone, if its residues can form solids, and its carbon graphite, with no barrier": [0.38, 13, 200, 3300, 31000, 150000, 150000], "C left in broken ligands by its first dose": [7.3, 14, 14, 14, 14, 14, 14], "at_400_°C_where_the_cycles_give_no_growth": {"left_on_each_nm2": {"C*": 14}, "most_limiting_step": "CH3CH2OH* → CH3CH2O* + H*, in the dose and purge of CH3CH2OH. Its barrier on the bare face is 0.73 eV. Made ten times faster both ways, it raises the growth a few cycles later from 9.6e-05 to 0.00026, the most of 18 tried that pile up no residue. Over the last 20 of 200 more cycles the mean growth is 0.00067 with that haste, and 9.6e-05 without."}}, "r²SCAN+rVV10": {"outcomes": {"50 to 175 °C": "no growth of Co, with solid C favoured", "200 °C": "unlimited growth, with solid C favoured", "225 to 650 °C": "unlimited growth, with solid C favoured; the precursor by itself deposits more if its residues can form Co3C (which is unstable to its elements at 300 °C, and so stands for an impure film)"}, "°C": [100, 150, 200, 250, 300, 350, 400], "Co in a cycle": [0, 0.035, 0.17, 0.83, 7.7, 15, 18], "Co from the precursor alone, with no sink for its carbon": [0, 0.021, 0.24, 2.0, 8.5, 14, 17], "the same if its residues can form solids": [0, 0.022, 0.29, 2.8, 12, 23, 30], "Co from the precursor alone, if its residues can form solids, and its carbon graphite, with no barrier": [0, 0.32, 8.5, 110, 1400, 13000, 80000], "C left in broken ligands by its first dose": [6.7, 10, 9.7, 9.7, 10, 10, 10], "at_175_°C_where_the_cycles_give_no_growth": {"left_on_each_nm2": {"C2H2*": 2.5, "CHC*": 1.6, "C*": 0.74, "C2*": 0.47}, "most_limiting_step": "C2H2* → C2H2(g), in the dose and purge of Co(CH2CHCH2)(CO)3. Its barrier on the bare face is 3.12 eV. Made ten times faster both ways, it raises the growth a few cycles later from 0.079 to 0.33, the most of 9 tried that pile up no residue. Over the last 20 of 200 more cycles the mean growth is 0.34 with that haste, and 0.079 without."}}, "optB88-vdW": {"outcomes": {"50 to 625 °C": "no growth of Co, with solid C favoured", "650 °C": "self-limited growth, with solid C favoured"}, "°C": [100, 150, 200, 250, 300, 350, 400], "Co in a cycle": [0, 0, 0, 0, 0, 0, 0], "Co from the precursor alone, with no sink for its carbon": [0, 0, 0, 0, 0, 0, 0], "Co from the precursor alone, if its residues can form solids, and its carbon graphite, with no barrier": [0.075, 11, 78, 1800, 26000, 160000, 150000], "still_changing_in_the_last_cycle": "50 °C", "C left in broken ligands by its first dose": [8.7, 15, 14, 14, 14, 14, 14], "at_400_°C_where_the_cycles_give_no_growth": {"left_on_each_nm2": {"C*": 14}, "most_limiting_step": "C2H2* → C2H2(g), in the dose and purge of Co(CH2CHCH2)(CO)3. Its barrier on the bare face is 2.76 eV. Made ten times faster both ways, it raises the growth a few cycles later from 0.0019 to 0.47, the most of 22 tried that pile up no residue. Over the last 20 of 200 more cycles the mean growth is 0.47 with that haste, and 0.0019 without."}}, "RPBE": {"outcomes": {"50 to 650 °C": "no growth of Co, with solid C favoured"}, "°C": [100, 150, 200, 250, 300, 350, 400], "Co in a cycle": [0.0054, 0.0064, 0.008, 0.01, 0.014, 0.019, 0.027], "Co from the precursor alone, with no sink for its carbon": [0.0054, 0.0064, 0.0079, 0.011, 0.014, 0.019, 0.027], "Co from the precursor alone, if its residues can form solids, and its carbon graphite, with no barrier": [0.0078, 0.72, 5.1, 5.6, 4.4, 3.6, 3.1], "C left in broken ligands by its first dose": [3.1, 3.5, 3.3, 3.3, 3.3, 3.2, 3.1], "at_400_°C_where_the_cycles_give_no_growth": {"left_on_each_nm2": {"C*": 4.3, "C2*": 2.5}, "most_limiting_step": "Co(CH2CHCH2)(CO)3* → Co(CH2CHCH2)(CO)2* + CO*, in the dose and purge of Co(CH2CHCH2)(CO)3. Its barrier on the bare face is 0.13 eV. Made ten times faster both ways, it raises the growth a few cycles later from 0.027 to 0.12, the most of 17 tried that pile up no residue. Over the last 20 of 200 more cycles the mean growth is 0.12 with that haste, and 0.027 without."}}, "rev-vdW-DF2, if every adsorbate crowds every other": {"50 to 450 °C": "no growth of Co, with solid C favoured", "475 to 500 °C": "no growth of Co, with solid C favoured; the precursor by itself deposits more if its residues can form Co3C (which is unstable to its elements at 300 °C, and so stands for an impure film)", "525 to 650 °C": "unlimited growth, with solid C favoured; the precursor by itself deposits more if its residues can form Co3C (which is unstable to its elements at 300 °C, and so stands for an impure film)"}}, "one_simulated_cycle": {"about": "Cycle 84 of rev-vdW-DF2's simulation at 400 °C, on each nm². Only the largest amounts are given.", "doses": [{"dose": "Co(CH2CHCH2)(CO)3", "gases_given_off_less_taken_up": {}, "left_after_its_purge": {"C*": 14}}, {"dose": "CH3CH2OH", "gases_given_off_less_taken_up": {}, "left_after_its_purge": {"C*": 14}}]}, "simulated_window_up_to_400_°C": {"rev-vdW-DF2": "none", "r²SCAN+rVV10": "none", "optB88-vdW": "none", "RPBE": "none", "agreement": "No functional has one.", "rev-vdW-DF2, if every adsorbate crowds every other": "none"}}